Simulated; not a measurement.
{"formula": "Tl2YAcSe4", "space_group": "P2/m", "property": "relaxed structure and formation energy", "method": {"name": "r²SCAN+rVV10", "program": "our DFT code", "known_error": "On compounds with a large volume per atom in our tests, it missed measured formation enthalpies by 0.06 eV per atom and volumes by 1.7% on average."}, "notes": ["A learned potential took the relaxation's first steps, and DFT finished it. No distortion of lower symmetry was looked for, except any that an order of spins or orbitals brings, so the crystal may be unstable against one.", "The values with spin–orbit coupling rest on a further run, with no atom moved. All the others leave it out. In our tests on six compounds, our DFT code and VASP differed by 0.01 eV per atom on average in the coupling's effect on the formation energy.", "The hull is built from a list of measured and predicted phases of these elements, in the same method. Most of those were relaxed by a learned potential and then loosely by DFT, which in a few left the potential's cell as it was.", "In our tests the cohesive energies of 22 transition metals missed by 0.4 eV per atom on average, and a compound carries its elements' errors in proportion.", "Without spin–orbit coupling, which lowers free atoms of Tl, Pb, Bi and Po, the cohesive energy is too high.", "A label such as Tl1 counts that element's sites, in the structure's order.", "The formation energy is relative to hcp Tl, hcp Y (ferromagnetic in r²SCAN+rVV10, unlike the real metal; the moments lower that metal by about 40 meV per Y atom), fcc Ac and trigonal Se.", "Our list of phases has no other structure of this formula, so none was compared.", "Actinium has no stable isotope, so this crystal is radioactive.", "The gap in r²SCAN+rVV10 is typically 20 to 30% too narrow, by our tests."], "structure": {"cell": {"a": 7.536, "b": 4.337, "c": 8.039, "beta": 108.04}, "sites": [["Tl", "1a", 0, 0, 0], ["Tl", "1e", 0.5, 0.5, 0], ["Y", "1f", 0, 0.5, 0.5], ["Ac", "1g", 0.5, 0, 0.5], ["Se", "2m", 0.2198, 0, 0.7094], ["Se", "2n", 0.2421, 0.5, 0.2828]], "relaxed_in": "r²SCAN+rVV10", "before_relaxation": {"source": "a calculated one from the Alexandria database", "space_group": "P2/m", "cell": {"a": 7.604, "b": 4.383, "c": 8.143, "beta": 108.02}, "sites": [["Tl", "1a", 0, 0, 0], ["Tl", "1e", 0.5, 0.5, 0], ["Y", "1f", 0, 0.5, 0.5], ["Ac", "1g", 0.5, 0, 0.5], ["Se", "2m", 0.2197, 0, 0.707], ["Se", "2n", 0.2439, 0.5, 0.2858]]}}, "values": {"formation_energy_eV_per_atom": -1.601, "energy_above_hull_meV_per_atom": 37, "cohesive_energy_eV_per_atom": 4.56, "band_gap_eV": 1.61, "gap_is_direct": false, "least_direct_gap_eV": 1.82, "density_g_per_cm3": 6.92, "volume_Å3_per_atom": 31.23, "magnetic_order": "none", "formation_energy_with_spin_orbit_eV_per_atom": -1.563, "band_gap_with_spin_orbit_eV": 1.57, "least_direct_gap_with_spin_orbit_eV": 1.76, "dimensions_of_bonding": 3, "is_polar": false, "nearest_neighbours_Å": {"Y–Se": 2.89, "Ac–Se": 3.07, "Tl–Se": 3.26}, "neighbours": {"Tl1": "6 Se at 3.26 Å [TlSe₆ octahedron, angles 78 to 102°]", "Tl2": "6 Se (4 at 3.40 and 2 at 3.42 Å) [TlSe₆ octahedron, angles 79 to 101°]", "Y": "6 Se (2 at 2.89 and 4 at 2.92 Å) [YSe₆ octahedron, angles 84 to 96°]", "Ac": "6 Se (4 at 3.07 and 2 at 3.08 Å) [AcSe₆ octahedron, angles 84 to 96°]", "Se1": "2 Y at 2.92 Å, 1 Ac at 3.08 Å and 3 Tl (1 at 3.26 and 2 at 3.40 Å)", "Se2": "1 Y at 2.89 Å, 2 Ac at 3.07 Å and 3 Tl (2 at 3.26 and 1 at 3.42 Å)"}, "lowest_mixture_of_other_formulas": [{"formula": "TlYSe2", "space_group": "R-3m", "share_of_atoms": 0.5, "formation_energy_eV_per_atom": -1.608, "structure_is_from": "the Materials Project"}, {"formula": "TlAc5Se8", "space_group": "I-4", "share_of_atoms": 0.35, "formation_energy_eV_per_atom": -2.203, "structure_is_by_analogy": true}, {"formula": "Tl2Se", "space_group": "P3", "share_of_atoms": 0.15, "formation_energy_eV_per_atom": -0.424, "structure_is_by_analogy": true}], "energy_above_that_mixture_meV_per_atom": 37}, "notes_on_the_results": {"notes": ["Through its 6 Se, Tl1 shares edges with 6 Tl, 4 Y and 2 Ac, and corners with 6 Ac. Through its 6 Se, Tl2 shares edges with 6 Tl, 2 Y and 4 Ac, and corners with 6 Y. Through its 6 Se, Y shares edges with 6 Tl, 2 Y and 4 Ac, and corners with 6 Tl. Through its 6 Se, Ac shares edges with 6 Tl, 4 Y and 2 Ac, and corners with 6 Tl.", "No moments survive from a start with parallel spins.", "The band gap is indirect, from the zone-boundary point k = (0, 0, 0.5) to the zone-boundary point k = (0.5, 0.5, −0.5). The least direct gap lies at the zone-boundary point k = (0, 0, 0.5). Here k is in the reciprocal axes of the conventional cell."]}, "run_times": {"relaxation_and_ground_state": ["The learned potential PET-MAD, first guess at the structure, which DFT may not use (8 atoms): 12 s on 4 vCPUs (Intel Xeon).", "Our DFT code, r²SCAN+rVV10 single point, 2 runs (8 atoms): 30 s (32 k-points) and 85 s (36 k-points, spin-polarised) on 4 vCPUs (Intel Xeon).", "Our DFT code, r²SCAN+rVV10 relaxation (8 atoms, 36 k-points, 8 steps): 3.3 min on 4 vCPUs (Intel Xeon).", "Our DFT code, r²SCAN+rVV10 relaxation (8 atoms, 144 k-points, 4 steps): 33 s on 16 vCPUs (AMD EPYC).", "Our DFT code, r²SCAN+rVV10 single point with band energies (8 atoms, 36 k-points, bands at 101 k-points): 14 s on 16 vCPUs (Intel Xeon).", "Our DFT code, r²SCAN+rVV10 single point with band energies (8 atoms, 36 k-points, bands at 30 k-points): 42 s on 4 vCPUs (Intel Xeon).", "Our DFT code, r²SCAN+rVV10+SOC single point with band energies (8 atoms, 32 k-points, bands at 11 k-points): 50 s on 16 vCPUs (Intel Xeon).", "Together these used 50 vCPU-minutes."]}}